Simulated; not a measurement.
{"formula": "K3Na2SnP3", "space_group": "Cmce", "property": "point defect", "of": {"defect": "interstitial P"}, "method": {"name": "r²SCAN+rVV10 supercell at one k-point, searched from several starting structures in PBEsol, corrected for its size, and set against HSE06's band edges", "program": "VASP 6.6.1, with our DFT code for the band edges and the permittivity, our DFT code for the search for higher spins, and pydefect 0.10.1 for the correction", "known_error": "This sort of defect wasn't checked systematically, but donors' levels deeper than 0.1 eV were 0.4 eV from measured ones on average, and anion vacancies' 0.6 eV, and localised holes were up to 0.8 eV too deep; formation energies were 0.5 eV off for Schottky and Frenkel pairs, nearly all in halides, and a like calculation of neutral oxygen vacancies was 0.8 eV off."}, "notes": ["Charges from +3 to −3 were calculated, in a supercell of 72 atoms whose images lie 10.5 Å apart. There, at one mean-value k-point, away from Γ, VASP relaxed 22 defect structures with PBEsol, and then, with r²SCAN+rVV10, the best at each charge that the defect held. A relaxation stops, often at its first step in the second functional, once it is predicted to gain under 4 meV more in the first or 8 meV in the second, and that gain is counted. One that runs out of steps may have up to 50 meV left. The size correction (after Kumagai and Oba) uses a static permittivity of 8.6 to 13.2 by axis.", "The remaining notes are on the crystal's structure and ground state.", "The gap in r²SCAN+rVV10 is typically 20 to 30% too narrow, by our tests."], "caution": "Some of these results are doubtful; see the notes after them.", "values": {"host_band_gap_eV": 1.82, "stable_charges": [2, 1, 0, -1], "further_charges_may_be_stable": true, "transition_levels": [{"charges": "+2/+1", "above_valence_band_eV": 0.15, "below_conduction_band_eV": 1.68}, {"charges": "+1/0", "above_valence_band_eV": null, "below_conduction_band_eV": null}, {"charges": "0/-1", "above_valence_band_eV": 1.5, "below_conduction_band_eV": 0.32, "kind": "hole localised at the defect"}], "formation_energy_with_fermi_level_at_valence_band_top_eV": {"+2": 0.6, "+1": 0.75, "0": 1.26, "-1": 2.77}, "formation_energy_with_fermi_level_in_mid_gap_eV": 1.26, "growth_for_these_energies": {"favours_the_defect": "most", "chemical_potentials_from_elements_at_0_K_eV": {"P": -0.45}, "in_equilibrium_with": ["solid Na₅SnP₃ from the Materials Project", "solid K₂P₃ from the Materials Project", "solid KSnP (structure by analogy)"]}, "opposite_growth": {"chemical_potentials_from_elements_at_0_K_eV": {"P": -1.11}, "in_equilibrium_with": ["solid KSn from the Materials Project", "solid Na₃P from the Materials Project", "solid K₂NaP (structure by analogy)"], "adds_to_formation_energy_eV": 0.66}, "unpaired_electrons": {"+2": 1, "+1": 0, "0": 1, "-1": 0}}, "structure": {"cell": {"a": 19.827, "b": 6.617, "c": 14.904}, "sites": [["K", "8f", 0, 0.2359, 0.1802], ["K", "16g", 0.1673, 0.228, 0.8239], ["Na", "8d", 0.0808, 0, 0], ["Na", "8d", 0.2446, 0, 0], ["Sn", "8d", 0.4114, 0, 0], ["P", "8f", 0, 0.2043, 0.407], ["P", "16g", 0.1583, 0.2205, 0.604]], "relaxed_in": "r²SCAN+rVV10", "starting_structure": "a calculated one from the Materials Project"}, "ground_state": {"method": "r²SCAN+rVV10", "program": "our DFT code", "energy_above_hull_meV_per_atom": 0, "magnetic_order": "none"}, "notes_on_the_results": {"notes": ["Aligned by the mean electrostatic potential, HSE06's valence-band top lies 0.27 eV below r²SCAN+rVV10's, and its conduction-band bottom 0.10 eV above r²SCAN+rVV10's, whose gap is 1.45 eV with the supercell's settings. These values leave out spin–orbit coupling, which hardly changes the ground state's gap. Unless it is said below, a deep level stays put while those edges move, so its depth changes by that edge's shift.", "The level (+1/0) isn't settled, since if the localised hole comes out too deep, it comes out too near the valence band. The crossing (+1/−1) doesn't depend on that, and lies 1.01 eV above the valence-band top. At the level (0/−1) the hole is localised on and around one P (one with 1 P neighbour). Its energy is taken from the orbital that it empties, in the distorted cell with that orbital filled, since r²SCAN would spread it out, and moves with the valence-band top from r²SCAN to HSE06. In our tests holes that spread this far over their neighbours came out 0.2 to 0.3 eV too deep in a cell of the usual size.", "At a charge of −1, it has 1 P at 2.14 Å, and 2 K atoms have moved 0.7 to 0.8 Å off their sites. At a charge of +1, it has 2 P at 2.23 to 2.29 Å, and one K atom has moved 1.2 Å away from it. At a charge of +2, with one unpaired electron and 58% of the atoms' spin on two P, it has 2 P at 2.18 Å, and one K atom has moved 0.8 Å away from it. At a charge of 0 the defect has the localised hole. 36% of its orbital is on one P, with 21% on another P and 8% on one K nearby. The first P's bond to P, of 2.14 Å, shortens by 0.06 Å. Farther out, one K at 3.61 Å moves most, by 0.26 Å outwards.", "From its element at 0 K, whatever else that would form, it costs 0.45 eV less.", "Where a closed shell's last filled and first empty orbitals lay close in energy and were at least partly localised, our DFT code relaxed it in r²SCAN+rVV10 both without spin and as a triplet. For the charge of +3, where they lay 0.03 eV apart, the triplet puts a hole into the valence band, and so isn't counted as a state of the defect; its total energy is 0.10 eV lower than the closed shell's. With the true, wider gap the defect might hold such a triplet, so the spin at +3 is unsure in r²SCAN+rVV10. No state with opposed spins and no net moment was sought.", "The following capture's numbers are only for information, and aren't settled, since the carrier is loosely trapped, and in GaN such a one's emission came out 0.8 eV too low. At a charge of 0 the defect can capture an electron from the conduction-band bottom, which frees 0.32 eV. The atoms then move, by 2.8 amu^½ Å in mass-weighted distance, and give 0.27 eV to phonons, so the emission peaks at 0.06 eV. Of that relaxation, 0.12 eV is the correction for the cell's size, mostly for the ions' polarisation beyond it. The motion and its forces are only those within the cell. By the forces that set off that motion, the phonons' mean energy is 37 meV, and so the Huang–Rhys factor is 7.1. That makes the band 0.23 eV wide at half its height in the cold, and 0.30 eV at 300 K. The two states' parabolas cross 0.00 eV up, which is the classical barrier to capture without light. Any error in HSE06's gap passes into these energies.", "That near the valence-band top, and at so high a charge, (+2/+1) may not lie in the gap at all, given the error of the correction for the cell's size.", "This method gives each carrier all of its band edge's move from r²SCAN to HSE06, or none of it, though a carrier may really take a part. Carriers that several atoms near the defect share are given none, which may leave the calculated state too low at a charge of +3 and +2. So the energy at a charge of +3 turns on that, and isn't settled.", "These numbers aren't settled, and are only for information. With the Fermi level at the valence-band top, the formation energy came out at 0.89 eV at a charge of +3. Counted from the valence-band top, the runs put the level (+1/0) at 0.51 eV.", "The level (+2/+1) lies inside r²SCAN's own valence band, and would leave the gap if it moved with that edge to HSE06's. Each charge's spin was chosen at a k-point that splits degenerate levels, and in PBEsol unless another came close there or a triplet was run as above, so a higher one may be the true one. Only its likeliest places were calculated, so a lower one may have been missed. Only the nearest neighbours are listed, so longer bonds may be left out."]}, "run_times": {"this_property": ["Our DFT code, r²SCAN single point (36 atoms, 12 k-points): 25 s on 4 vCPUs (AMD EPYC).", "Our DFT code, r²SCAN single point (36 atoms, 48 k-points): 17 s on 16 vCPUs (AMD EPYC).", "Our DFT code, r²SCAN single point with band energies, 3 runs (36 atoms): from 10 s (24 k-points, bands at 4 k-points) to 27 s (12 k-points, bands at 59 k-points) on 16 vCPUs (AMD EPYC), summing to 57 s.", "Our DFT code, HSE06 single point with band energies (36 atoms, 6 k-points, bands at 2 k-points): 2.8 min on 32 vCPUs (Intel Xeon).", "Our DFT code, r²SCAN DFPT Γ-point phonons, permittivity and Born charges with their ground state (36 atoms, 16 k-points, further k-points of its own for the field's response): 3.0 min on 16 vCPUs (AMD EPYC).", "pydefect, finite-size charge corrections, 30 runs: 2 to 4 s each on 4 vCPUs, summing to 63 s.", "Our DFT code, r²SCAN+rVV10 relaxation of a supercell's atoms, to compare its spins, 2 runs (73 atoms, 1 k-point, 3 steps): 3.1 min and 4.2 min (spin-polarised) on 4 vCPUs (Intel Xeon).", "Its runs, timed or not, include those on the perfect crystal, and any on an element, but not those behind its hull of competing phases."]}}